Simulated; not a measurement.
{"material": "amorphous SiO₂/largely crystalline HfO₂ with an oxide layer of Be, at 3.6×10¹⁴ cations/cm²", "family": "thinner and thicker dipole layers between amorphous silica and largely crystalline hafnia", "design": {"dopant": "Be", "codopant": null, "share": 50, "cations": 4}, "added_cations_1e14_per_cm2": {"Be": 3.63}, "method": "Learned potentials made this structure. NEP89 quenched the two films, and PET-MAD relaxed them, and then, with every mass set to 25 u, melted the middle of the stack at 5000 K, held it at 3200 K for 4.5 ps, cooled it to 1400 K in 9 ps and then to 100 K, and relaxed it. r²SCAN at 500 eV (PAW, Γ point, dipole correction) then relaxed it for up to 12 steps, towards 0.12 eV/Å. Atoms tagged 0 stayed where the potentials put them, and those tagged 2 moved as one body. The undoped stacks' and crystalline oxides' values were calculated beforehand in the DFT code, with the same PAW files. A threshold shift is the vacuum step of a blank, which is the same stack with a layer of HfO₂, less this stack's. The blank's layer has as many cations as this one. What HSE06 adds to the blank is taken from a blank with eight. No cell was tested for whether bonds still join the silica to the hafnia.", "check_against_measurements": "At this dose the method failed its check. With La, Al and Y, mean shifts from the blank were 0.165 V off, where predicting no shift gives 0.166, though the three came out in the measured order. From the stack with no layer, which wasn't the check's zero, they were 0.05 V off. The measured values were interpolated or scaled from other doses, and the other elements and quantities are unchecked at this one. No measured shift was compared for Be.", "limits": "There is no silicon channel, gate metal or fixed charge, and the layer was put at the interface by hand. The potentials have no explicit long-range electrostatics. PET-MAD's energies favour large dipoles more than r²SCAN's do, so it probably exaggerates differences between layers. The slab's free faces can set its gap. The melt's height is fixed by an assumed volume for each oxide, which the added thickness mostly repeats.", "note": "This is one small glass. Its step scatters from glass to glass by 0.6 to 1.2 V, depending on the layer, so only the mean of many is a prediction. A state's shares are as the DFT code divides it among the atoms, and another division would give other shares.", "zero_of_the_shifts": "The blank only adds HfO₂ to HfO₂, which should shift nothing, yet its vacuum step lies 0.21 ± 0.05 V from that of the stack with no layer, for an unknown cause. So the zero of these shifts is unsure by about that much, and those from the blank were mostly more negative than the measured ones.", "threshold_shift_of_all_cells_V": {"mean": 0.007, "standard_error": 0.064, "cells": 128, "mean_from_the_stack_with_no_layer": 0.22}, "r2SCAN": {"vacuum_step_hafnia_less_silica_eV": -1.903, "slab_gap_eV": 3.409, "highest_filled_state_shares": {"O": 0.94, "Si": 0.03, "Hf": 0.0, "Be": 0.03}, "lowest_empty_state_shares": {"O": 0.44, "Si": 0.02, "Hf": 0.54, "Be": 0.0}, "threshold_shift_V": 0.512, "largest_force_left_eV_per_angstrom": 0.091, "dopants": {"Be": {"effective_coordination_number": 3.32, "oxygen_bond_angstrom": 1.607, "share_of_its_oxygens_on_Si": 0.77, "share_of_its_oxygens_on_Hf": 0.62}}, "Si_O_Si_bridges": 39, "oxygens_on_one_Si": 18, "O_O_bonds": 0}, "structure_from_the_learned_potentials": {"cell_angstrom": [10.5, 10.5, 28.0], "elements": "O O O O O O O O O O Si O O Si O Si O Si Si Si O O Si O Si Si O O O O O O O O O Si Si Si Si O O O O Si Si Si Si O O O O O O Si O Si Si Si O Si Si O O O Si O O O O O O O O O Hf O O Hf O O O O Hf Hf O Hf Hf O O O O O O O Hf Hf Hf O O O Hf O O O O Hf O O O O O Hf Hf O O O O Hf O O O Hf Hf O O Hf Hf O O O Hf O Hf O O Hf Hf O Hf O Hf O O O O O O Be Be O Be Be", "tags": "11111101011001100110110011000111111010000000110010101101010001010100000021221212222211112112111112211221111222121222221121212211222221111121221111111111", "positions_angstrom": [[2.129, 4.556, 11.567], [2.646, 6.956, 12.6], [9.87, 10.228, 11.443], [1.578, 0.223, 10.095], [9.655, 4.987, 11.625], [5.771, 7.893, 15.208], [4.453, 9.65, 7.206], [10.441, 4.434, 14.05], [8.537, 1.467, 6.757], [8.242, 7.084, 11.012], [3.292, 5.522, 12.103], [7.376, 3.233, 5.444], [0.946, 4.693, 7.446], [3.023, 10.362, 13.686], [6.015, 0.084, 11.015], [6.876, 3.673, 9.368], [5.668, 2.308, 6.969], [5.86, 10.121, 12.513], [1.79, 3.07, 10.981], [7.638, 4.477, 6.485], [7.457, 4.728, 10.407], [6.963, 2.13, 9.859], [7.037, 1.801, 6.23], [3.736, 7.984, 9.265], [10.173, 4.125, 15.617], [0.038, 10.314, 9.969], [4.227, 7.091, 6.858], [0.634, 2.072, 7.038], [2.06, 8.692, 7.34], [6.703, 6.568, 13.258], [4.269, 4.987, 13.29], [4.141, 5.786, 10.76], [8.653, 2.788, 13.123], [0.404, 2.753, 11.846], [1.178, 7.688, 16.535], [10.15, 5.696, 7.47], [6.984, 7.376, 16.267], [1.544, 3.213, 7.776], [5.978, 0.838, 9.617], [6.539, 0.26, 5.853], [0.088, 8.867, 9.172], [5.784, 6.479, 8.835], [7.687, 3.846, 7.983], [4.573, 2.698, 8.095], [6.95, 7.424, 11.901], [4.779, 6.996, 9.962], [0.469, 8.68, 7.59], [9.09, 5.178, 6.345], [5.67, 7.806, 11.03], [5.279, 3.87, 9.01], [2.709, 9.013, 14.513], [10.352, 9.984, 6.814], [2.902, 2.034, 11.454], [9.902, 3.744, 12.64], [9.738, 0.863, 8.944], [2.163, 7.55, 14.033], [5.798, 6.813, 7.228], [8.801, 5.651, 10.429], [4.536, 1.378, 9.051], [9.944, 0.983, 7.344], [3.575, 8.362, 7.676], [6.696, 5.804, 16.121], [6.461, 5.6, 6.399], [3.512, 1.049, 14.689], [6.073, 9.755, 7.069], [4.277, 9.908, 12.733], [9.519, 5.755, 8.963], [6.605, 8.215, 6.917], [3.15, 3.108, 7.435], [6.627, 10.364, 8.485], [1.504, 2.949, 9.363], [10.481, 7.232, 7.073], [4.671, 1.352, 20.738], [3.052, 6.614, 15.081], [1.169, 8.073, 22.128], [1.166, 9.327, 20.545], [9.609, 2.853, 18.384], [6.417, 5.488, 21.027], [0.552, 7.68, 14.06], [1.171, 6.601, 20.74], [6.417, 4.114, 22.498], [8.165, 9.329, 20.545], [9.918, 5.49, 21.028], [4.67, 2.821, 22.129], [9.703, 8.488, 17.55], [0.912, 3.855, 18.538], [8.253, 1.449, 14.473], [10.004, 5.334, 18.922], [8.168, 6.604, 20.738], [8.202, 7.96, 15.258], [8.274, 0.425, 16.818], [1.172, 4.076, 20.548], [7.014, 8.002, 17.717], [1.532, 2.18, 17.54], [2.441, 6.202, 17.034], [1.269, 8.917, 18.31], [3.088, 0.895, 16.942], [2.92, 1.674, 22.555], [2.918, 4.115, 22.506], [2.793, 4.813, 18.71], [8.199, 4.51, 18.285], [9.914, 1.675, 22.555], [2.92, 6.925, 22.556], [6.422, 5.421, 18.919], [8.939, 4.733, 16.426], [8.178, 9.419, 18.469], [1.0, 4.643, 16.538], [6.418, 9.365, 22.503], [8.169, 1.357, 20.729], [4.668, 6.604, 20.736], [0.976, 10.28, 16.55], [9.916, 0.239, 21.028], [4.864, 4.197, 18.361], [6.417, 6.922, 22.555], [9.918, 6.925, 22.554], [4.674, 9.328, 20.543], [4.666, 4.076, 20.547], [2.918, 0.239, 21.028], [9.658, 10.383, 14.19], [6.694, 3.137, 18.13], [1.167, 1.352, 20.745], [6.293, 1.347, 17.368], [4.67, 8.073, 22.127], [4.33, 2.303, 17.717], [2.919, 9.366, 22.497], [8.168, 2.823, 22.124], [5.047, 5.935, 14.859], [4.991, 0.204, 16.364], [8.168, 4.081, 20.542], [6.423, 1.672, 22.552], [8.168, 8.073, 22.129], [9.917, 4.116, 22.499], [6.421, 0.236, 21.027], [2.621, 7.486, 18.511], [6.347, 0.591, 13.711], [10.175, 8.718, 15.527], [10.178, 1.238, 17.293], [9.986, 0.05, 18.934], [1.168, 2.825, 22.132], [1.683, 0.11, 12.784], [2.919, 5.487, 21.032], [9.913, 9.366, 22.5], [2.717, 10.358, 18.575], [4.279, 5.176, 16.653], [6.602, 0.148, 18.912], [9.825, 2.461, 15.608], [6.986, 8.89, 12.779], [0.037, 10.38, 12.778], [5.306, 1.007, 14.948], [6.586, 2.077, 15.48], [2.201, 0.697, 11.336], [6.996, 7.955, 14.118]]}, "structure_after_r2SCAN": {"cell_angstrom": [10.5, 10.5, 28.0], "elements": "O O O O O O O O O O Si O O Si O Si O Si Si Si O O Si O Si Si O O O O O O O O O Si Si Si Si O O O O Si Si Si Si O O O O O O Si O Si Si Si O Si Si O O O Si O O O O O O O O O Hf O O Hf O O O O Hf Hf O Hf Hf O O O O O O O Hf Hf Hf O O O Hf O O O O Hf O O O O O Hf Hf O O O O Hf O O O Hf Hf O O Hf Hf O O O Hf O Hf O O Hf Hf O Hf O Hf O O O O O O Be Be O Be Be", "tags": "11111101011001100110110011000111111010000000110010101101010001010100000021221212222211112112111112211221111222121222221121212211222221111121221111111111", "positions_angstrom": [[2.11, 4.513, 11.617], [2.745, 6.941, 12.541], [9.9, 10.233, 11.433], [1.597, 0.212, 10.058], [9.674, 4.959, 11.587], [5.862, 7.824, 15.158], [4.453, 9.65, 7.206], [10.536, 4.397, 13.966], [8.537, 1.467, 6.757], [8.253, 7.077, 10.966], [3.316, 5.473, 12.049], [7.376, 3.233, 5.444], [0.946, 4.693, 7.446], [3.084, 10.335, 13.634], [6.058, 0.025, 10.981], [6.876, 3.673, 9.368], [5.668, 2.308, 6.969], [5.913, 10.06, 12.474], [1.806, 3.042, 10.972], [7.638, 4.477, 6.485], [7.451, 4.726, 10.414], [6.958, 2.132, 9.873], [7.037, 1.801, 6.23], [3.736, 7.984, 9.265], [10.291, 4.073, 15.526], [0.052, 10.317, 9.954], [4.227, 7.091, 6.858], [0.634, 2.072, 7.038], [2.06, 8.692, 7.34], [6.789, 6.488, 13.231], [4.342, 4.948, 13.195], [4.058, 5.704, 10.641], [8.684, 2.775, 13.096], [0.41, 2.692, 11.797], [1.265, 7.59, 16.452], [10.15, 5.696, 7.47], [7.085, 7.31, 16.201], [1.544, 3.213, 7.776], [5.978, 0.838, 9.617], [6.539, 0.26, 5.853], [0.088, 8.867, 9.172], [5.784, 6.479, 8.835], [7.687, 3.846, 7.983], [4.573, 2.698, 8.095], [6.957, 7.348, 11.865], [4.741, 6.947, 9.942], [0.469, 8.68, 7.59], [9.09, 5.178, 6.345], [5.611, 7.683, 11.084], [5.279, 3.87, 9.01], [2.772, 8.992, 14.47], [10.352, 9.984, 6.814], [2.932, 2.015, 11.428], [9.938, 3.71, 12.584], [9.738, 0.863, 8.944], [2.267, 7.52, 13.975], [5.798, 6.813, 7.228], [8.804, 5.634, 10.413], [4.536, 1.378, 9.051], [9.944, 0.983, 7.344], [3.575, 8.362, 7.676], [6.81, 5.736, 16.061], [6.461, 5.6, 6.399], [3.595, 1.023, 14.623], [6.073, 9.755, 7.069], [4.33, 9.862, 12.689], [9.519, 5.755, 8.963], [6.605, 8.215, 6.917], [3.15, 3.108, 7.435], [6.627, 10.364, 8.485], [1.504, 2.949, 9.363], [10.481, 7.232, 7.073], [4.799, 1.286, 20.628], [3.194, 6.6, 15.005], [1.297, 8.008, 22.017], [1.294, 9.261, 20.434], [9.744, 2.801, 18.276], [6.545, 5.423, 20.917], [0.654, 7.612, 13.992], [1.299, 6.536, 20.629], [6.545, 4.048, 22.387], [8.293, 9.263, 20.434], [10.046, 5.425, 20.917], [4.798, 2.756, 22.019], [9.822, 8.451, 17.454], [1.042, 3.805, 18.429], [8.324, 1.403, 14.418], [10.133, 5.277, 18.816], [8.296, 6.539, 20.627], [8.29, 7.903, 15.182], [8.38, 0.402, 16.707], [1.299, 4.01, 20.437], [7.144, 7.956, 17.64], [1.657, 2.121, 17.447], [2.571, 6.153, 16.934], [1.4, 8.853, 18.207], [3.199, 0.836, 16.858], [3.048, 1.608, 22.445], [3.046, 4.049, 22.395], [2.916, 4.785, 18.624], [8.319, 4.457, 18.18], [10.042, 1.61, 22.444], [3.048, 6.86, 22.445], [6.54, 5.366, 18.816], [9.058, 4.688, 16.33], [8.295, 9.388, 18.367], [1.123, 4.574, 16.434], [6.546, 9.3, 22.392], [8.297, 1.291, 20.618], [4.796, 6.538, 20.626], [1.103, 10.213, 16.466], [10.044, 0.174, 20.918], [4.988, 4.142, 18.258], [6.545, 6.857, 22.444], [10.046, 6.859, 22.443], [4.802, 9.262, 20.432], [4.793, 4.011, 20.436], [3.046, 0.174, 20.917], [9.752, 10.347, 14.156], [6.82, 3.09, 18.021], [1.295, 1.286, 20.634], [6.392, 1.302, 17.276], [4.798, 8.007, 22.017], [4.45, 2.237, 17.652], [3.047, 9.3, 22.386], [8.296, 2.758, 22.013], [5.164, 5.852, 14.765], [5.099, 0.151, 16.271], [8.296, 4.015, 20.431], [6.551, 1.606, 22.442], [8.295, 8.008, 22.018], [10.045, 4.051, 22.388], [6.549, 0.171, 20.916], [2.782, 7.455, 18.39], [6.427, 0.521, 13.663], [10.275, 8.653, 15.441], [10.303, 1.192, 17.185], [10.1, 0.007, 18.826], [1.296, 2.759, 22.021], [1.745, 0.08, 12.738], [3.047, 5.421, 20.922], [10.041, 9.301, 22.389], [2.845, 10.297, 18.487], [4.389, 5.076, 16.54], [6.723, 0.099, 18.811], [9.938, 2.418, 15.517], [7.014, 8.813, 12.728], [0.105, 10.365, 12.746], [5.402, 0.969, 14.876], [6.648, 2.055, 15.394], [2.244, 0.676, 11.285], [7.076, 7.889, 14.07]]}, "run_times": ["melt and quench of 2 cells with the learned potential PET-MAD, 64 runs (152 atoms): 2,042 to 4,110 s each on 4 vCPUs (AMD EPYC, Intel Xeon).", "r²SCAN relaxation, 128 runs (152 atoms): 95 to 919 s each on 16 vCPUs (AMD EPYC, Intel Xeon).", "HSE06 single point, 4 runs (152 atoms): 384 to 696 s each on 16 vCPUs (AMD EPYC, Intel Xeon)."]}